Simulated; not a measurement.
{"formula": "PbTiO3", "space_group": "P2_1/m", "property": "effective masses", "method": {"name": "r²SCAN+rVV10 without spin–orbit coupling or phonons, as the bare bands' conductivity masses, averaged over each edge's carriers at 300 K", "program": "The DFT code and BoltzTraP2 26.3.1", "known_error": "In our tests against HSE06 with spin–orbit coupling, r²SCAN's mean masses were 8% off for the electrons of 12 semiconductors and 13% off for the holes of nine, which were mostly too light."}, "notes": ["The layers lie in the ab plane.", "A carrier's mass is the harmonic mean over directions.", "The distance to the next band is the least at one k-point, among the states within 0.1 eV of the edge.", "Spin–orbit coupling on its heavy atoms can change the masses markedly.", "Coordinates of k are in the reciprocal axes of the conventional cell.", "The remaining notes are on the crystal's structure and ground state.", "The gap in r²SCAN+rVV10 is typically 20 to 30% too narrow, by our tests."], "caution": "Some of these results are doubtful; see the notes after them.", "structure": {"cell": {"a": 3.758, "b": 5.874, "c": 6.321, "beta": 95.09}, "sites": [["Pb", "2e", 0.0807, 0.25, 0.356], ["Ti", "2e", 0.5022, 0.25, 0.9393], ["O", "2e", 0.0045, 0.25, 0.999], ["O", "4f", 0.469, 0.5114, 0.7778]], "relaxed_in": "r²SCAN+rVV10", "starting_structure": "a calculated one from the Alexandria database"}, "values": {"electron_mass_mₑ": 1.8, "electron_masses_by_direction_mₑ": {"along b": 1.1, "along a": 1.4, "normal to the ab plane": 20}, "electron_mass_within_layers_mₑ": 1.2, "electron_density_of_states_mass_mₑ": 5.8, "effective_density_of_conduction_states_at_300_K_per_cm3": 3.5e+20, "conduction_bottom_at": "near k = (0.24, 0, −0.24)", "distance_to_the_next_conduction_band_eV": 0.0, "hole_mass_mₑ": 1.4, "hole_masses_by_direction_mₑ": {"at 4° from the normal to the bc plane": 1.1, "along b": 1.2, "at 4° from c": 2.1}, "hole_mass_within_layers_mₑ": 1.2, "hole_density_of_states_mass_mₑ": 2.2, "effective_density_of_valence_states_at_300_K_per_cm3": 8e+19, "valence_top_at": "zone-boundary point k = (0.5, 0.5, 0)", "distance_to_the_next_valence_band_eV": 0.0}, "ground_state": {"method": "r²SCAN+rVV10", "program": "dft", "energy_above_hull_meV_per_atom": 96, "magnetic_order": "none"}, "notes_on_the_results": {"notes": ["Two bands meet at the valence top, to within 5 meV.", "HSE06 puts the conduction bottom at zone-boundary point k = (0, 0, 0.5), so the electrons' masses may differ from these.", "The remaining notes are on the crystal's structure and ground state.", "The crystal lies 96 meV per atom above another structure of this formula, a measured one (COD 2107521) in space group P4mm."]}, "run_times": {"this_property": ["r²SCAN+rVV10 single point with band energies, 5 runs (10 atoms, 60 k-points): from 4 s (bands at 256 k-points) to 8 s (bands at 320 k-points) on 16 vCPUs (AMD EPYC), summing to 34 s.", "r²SCAN+rVV10 single point with band energies (10 atoms, 60 k-points, bands at 2 k-points): 6 s on 4 vCPUs (AMD EPYC).", "BoltzTraP2, band interpolation and Boltzmann transport (10 atoms, 4 bands, 626 irreducible k-points): 9 s on 4 vCPUs (AMD EPYC).", "Together these used 10 vCPU-minutes."]}}